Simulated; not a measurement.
{"formula": "Ti3O5", "space_group": "Cmcm", "property": "a calculation that gave no result", "of": {"calculation": "a slab", "settings": {"faces": 3, "most_electrons": 3000, "hybrid_electrons": 1200, "states": true, "thickness": 12, "hybrid": true}, "face": "(0 0 1)"}, "method": {"name": "a slab, for the crystal as relaxed in r²SCAN+U (U = 1.4 eV on Ti)", "program": "dft"}, "notes": ["The remaining notes are on the crystal's structure and ground state.", "r²SCAN+U can choose the wrong magnetic order, or give one to a crystal that really has none.", "A U can give moments to a compound with one d electron that really has none, as it does the metal SrVO₃, and VO₂, whose ions really pair."], "caution": "The crystal's structure or ground state is in some doubt; see the notes after the results.", "structure": {"cell": {"a": 3.76, "b": 9.893, "c": 10.068}, "sites": [["Ti", "4c", 0, 0.2018, 0.25], ["Ti", "8f", 0, 0.1275, 0.5601], ["O", "4c", 0, 0.7815, 0.25], ["O", "8f", 0, 0.0531, 0.1209], ["O", "8f", 0, 0.3188, 0.065]], "relaxed_in": "r²SCAN+U (U = 1.4 eV on Ti)", "starting_structure": "a calculated one from the Materials Project"}, "ground_state": {"method": "r²SCAN+U", "program": "dft", "energy_above_hull_meV_per_atom": 11, "magnetic_order": "antiferromagnetic"}, "notes_on_the_results": {"notes": ["The slab of (0 0 1) gave no values. A run needed more time or memory than it was given.", "The remaining notes are on the crystal's structure and ground state.", "The crystal lies 11 meV per atom above another structure of this formula, one from our own calculations in space group Cmc2_1."]}, "run_times": {"this_calculation": ["The learned potential PET-OMat, first guess at the structure, which DFT may not use (32 atoms): 7 s on 4 vCPUs (Intel Xeon).", "The learned potential PET-OMat, screening and relaxations of candidate slabs, 5 runs: from 13 s (at most 96 atoms) to 7.3 min (at most 200 atoms, 6 faces) on 16 vCPUs (AMD EPYC), summing to 14 min.", "r²SCAN+U relaxation in a fixed cell, 3 runs (spin-polarised): from 7.6 min (32 atoms, 104 k-points, 16 steps) to 46 min (128 atoms, 6 k-points, cell with vacuum, 18 steps) on 16 vCPUs (AMD EPYC), summing to 70 min.", "r²SCAN+U relaxation in a fixed cell, 2 runs (192 atoms, 6 k-points, spin-polarised, cell with vacuum): 47 min (15 steps) and 1.9 h (21 steps) on 32 vCPUs.", "r²SCAN+U single point, 6 runs (spin-polarised): from 17 s (32 atoms, 108 k-points) to 30 min (96 atoms, 24 k-points, cell with vacuum) on 16 vCPUs, summing to 45 min.", "r²SCAN+U single point (192 atoms, 6 k-points, spin-polarised, cell with vacuum): 5.0 min on 32 vCPUs (AMD EPYC).", "r²SCAN+U single point, unfinished (96 atoms, 88 k-points, spin-polarised, cell with vacuum): 30 min on 32 vCPUs (AMD EPYC).", "r²SCAN+U single point with band energies, 2 runs (32 atoms, bands at 1 k-point, spin-polarised): 8 s (24 k-points) and 13 s (48 k-points) on 16 vCPUs (AMD EPYC).", "HSE06 single point with band energies (32 atoms, 24 k-points, bands at 3 k-points, spin-polarised): 99 s on 16 vCPUs (AMD EPYC).", "Together these used 141 vCPU-hours."]}}